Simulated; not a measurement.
{"material": "amorphous SiO₂/largely crystalline HfO₂ with an oxide layer of 75% Ge and 25% Al", "family": "dipole layers between amorphous silica and largely crystalline hafnia", "design": {"dopant": "Ge", "codopant": "Al", "share": 25}, "added_cations_1e14_per_cm2": {"Al": 1.81, "Ge": 5.44}, "method": "Learned potentials made this structure. NEP89 quenched the two films, and PET-MAD relaxed them, and then, with every mass set to 25 u, melted the middle of the stack at 5000 K, held it at 3200 K for 4.5 ps, cooled it to 1400 K in 9 ps and then to 100 K, and relaxed it. r²SCAN at 500 eV (PAW, Γ point, dipole correction) then relaxed it for up to 12 steps, towards 0.12 eV/Å. Atoms tagged 0 stayed where the potentials put them, and those tagged 2 moved as one body. The undoped stacks' and crystalline oxides' values were calculated beforehand in the DFT code, with the same PAW files. A threshold shift is the vacuum step of a blank, which is the same stack with a layer of HfO₂, less this stack's.", "check_against_measurements": "This method missed its check: for six elements, differences between mean shifts were 0.32 V off, where 0.25 was allowed and predicting no change gives 0.44. That supports a large change's direction, and not its size. The other quantities are unchecked. Measured with Al alone, in other stacks: +40 mV for each 10¹⁴/cm² (Suarez-Segovia et al., IEEE Electron Device Letters), and +0.12 V for 0.56 nm of its oxide (Zheng et al., IEEE Transactions on Electron Devices, 2022). No measured shift was compared for Ge.", "limits": "There is no silicon channel, gate metal or fixed charge, and the layer was put at the interface by hand. The potentials have no explicit long-range electrostatics. PET-MAD's energies favour large dipoles more than r²SCAN's do, so it probably exaggerates differences between layers. The slab's free faces can set its gap. The melt's height is fixed by an assumed volume for each oxide, which the added thickness mostly repeats.", "note": "This is one small glass. Its step scatters from glass to glass by 0.6 to 1.2 V, depending on the layer, so only the mean of many is a prediction. A state's shares are as the DFT code divides it among the atoms, and another division would give other shares.", "zero_of_the_shifts": "The blank only adds HfO₂ to HfO₂, which should shift nothing, yet its vacuum step lies 0.26 ± 0.05 V from that of the stack with no layer, for an unknown cause. So the zero of these shifts is unsure by about that much, and those from the blank were mostly more negative than the measured ones.", "threshold_shift_of_all_cells_V": {"mean": 0.017, "standard_error": 0.077, "cells": 126, "mean_from_the_stack_with_no_layer": 0.277}, "r2SCAN": {"vacuum_step_hafnia_less_silica_eV": -3.553, "slab_gap_eV": 0.77, "highest_filled_state_shares": {"O": 0.94, "Si": 0.01, "Hf": 0.0, "Al": 0.0, "Ge": 0.04}, "lowest_empty_state_shares": {"O": 0.38, "Si": 0.0, "Hf": 0.61, "Al": 0.0, "Ge": 0.0}, "threshold_shift_V": 2.463, "largest_force_left_eV_per_angstrom": 0.074, "dopants": {"Al": {"effective_coordination_number": 4.17, "oxygen_bond_angstrom": 1.829, "share_of_its_oxygens_on_Si": 0.0, "share_of_its_oxygens_on_Hf": 0.75}, "Ge": {"effective_coordination_number": 3.91, "oxygen_bond_angstrom": 1.751, "share_of_its_oxygens_on_Si": 0.45, "share_of_its_oxygens_on_Hf": 0.41}}, "Si_O_Si_bridges": 41, "oxygens_on_one_Si": 14, "O_O_bonds": 0}, "structure_from_the_learned_potentials": {"cell_angstrom": [10.5, 10.5, 29.0], "elements": "O O O Si O O Si Si O O O O O O Si O O Si Si O O O Si O O Si Si Si Si O O O Si Si O O O O O O O O O Si O Si O O O O O O Si Si Si O Si O Si O Si O O Si O Si Si O O O O O O O Hf Hf O O O Hf O O O Hf O Hf Hf O O O O Hf O Hf O O Hf O Hf O Hf O O Hf O Hf O O O O O O Hf O O O O Hf Hf Hf O O O O O Hf O Hf O O O Hf Hf Hf O O Hf O Hf O O O O O Al O O O O O O Ge O Ge O Ge O Ge O O Ge Ge O O O Al O", "tags": "01010100010011000111100111110000001010000111001100110011100000001111001121211112211112222111111121111222212212222111221122211112121121122122112111111111111111111111111", "positions_angstrom": [[1.491, 1.993, 8.759], [2.072, 4.205, 10.148], [9.067, 2.102, 5.253], [6.594, 9.022, 10.62], [9.126, 8.83, 7.411], [1.943, 6.03, 12.111], [10.117, 4.784, 8.135], [3.852, 3.66, 6.422], [1.049, 8.034, 7.477], [5.266, 8.642, 9.833], [8.272, 7.332, 5.41], [5.706, 0.946, 7.98], [7.475, 2.282, 9.492], [0.362, 10.109, 9.0], [5.2, 6.271, 7.037], [8.322, 10.027, 5.215], [3.523, 3.583, 7.982], [0.639, 1.02, 9.726], [2.369, 4.485, 11.73], [9.613, 4.388, 9.629], [7.592, 7.769, 10.765], [2.605, 4.09, 5.51], [10.39, 8.672, 8.413], [3.934, 4.445, 12.085], [6.853, 5.119, 13.053], [8.773, 3.031, 10.163], [6.253, 1.561, 13.699], [8.42, 4.777, 12.637], [1.323, 4.971, 5.884], [8.034, 4.657, 5.607], [4.728, 7.453, 6.031], [4.507, 6.543, 8.484], [7.152, 0.854, 8.731], [3.943, 8.838, 6.326], [2.906, 7.571, 10.211], [4.949, 4.838, 6.332], [9.166, 6.038, 11.907], [9.481, 3.463, 7.431], [6.614, 1.457, 5.534], [8.233, 0.871, 7.512], [0.058, 4.29, 5.145], [7.356, 10.146, 9.742], [3.878, 2.344, 10.244], [4.032, 7.928, 9.127], [1.112, 4.947, 7.512], [1.286, 8.006, 5.865], [9.801, 1.782, 10.157], [1.524, 0.906, 11.087], [4.82, 10.1, 5.9], [6.773, 6.34, 7.298], [8.472, 3.483, 11.689], [10.021, 7.778, 9.8], [9.26, 3.594, 5.814], [5.319, 1.043, 6.39], [2.741, 2.99, 9.259], [1.941, 8.778, 12.216], [1.385, 1.64, 12.518], [9.29, 6.03, 7.495], [9.034, 8.709, 5.786], [0.013, 8.662, 5.137], [8.076, 6.075, 6.414], [2.578, 8.879, 5.476], [1.52, 6.485, 5.387], [8.101, 0.973, 5.889], [6.172, 9.577, 12.062], [2.77, 7.424, 11.816], [9.129, 7.497, 11.168], [9.533, 8.549, 12.397], [3.565, 8.89, 7.906], [4.25, 2.17, 5.994], [7.779, 2.84, 17.511], [7.738, 1.161, 13.155], [6.794, 5.409, 23.157], [7.711, 3.964, 20.151], [4.082, 5.646, 23.257], [3.784, 5.41, 19.664], [8.823, 5.816, 17.729], [4.554, 7.135, 18.852], [10.177, 3.719, 19.044], [4.198, 1.743, 23.296], [8.105, 0.294, 23.299], [9.256, 10.008, 14.927], [6.651, 7.652, 14.291], [8.984, 4.012, 15.962], [5.025, 2.219, 17.257], [6.863, 7.336, 22.47], [1.299, 3.602, 21.688], [5.16, 7.359, 23.69], [10.379, 3.526, 23.276], [9.541, 8.79, 17.313], [9.133, 7.204, 15.09], [8.777, 2.293, 19.226], [10.377, 1.355, 12.994], [9.501, 9.049, 19.342], [8.203, 1.346, 20.913], [4.838, 3.582, 19.81], [9.456, 9.116, 23.092], [2.489, 2.102, 18.501], [4.389, 1.808, 19.001], [3.159, 5.114, 17.695], [9.163, 5.525, 19.66], [7.922, 8.094, 23.863], [8.209, 6.219, 21.326], [9.072, 5.146, 22.85], [5.589, 1.993, 21.863], [2.671, 8.698, 19.333], [2.612, 2.152, 22.215], [4.792, 5.433, 21.442], [9.447, 0.599, 18.375], [2.227, 5.058, 22.694], [2.876, 0.035, 23.456], [8.381, 9.05, 21.382], [6.284, 3.914, 21.709], [3.444, 9.243, 14.974], [1.034, 9.758, 19.699], [2.488, 6.961, 20.344], [10.155, 6.806, 23.336], [4.071, 8.973, 22.926], [8.025, 7.344, 16.737], [4.106, 6.796, 16.843], [4.529, 3.693, 23.771], [5.39, 0.054, 23.417], [7.917, 3.333, 22.755], [9.128, 4.311, 14.049], [9.336, 1.857, 15.712], [1.558, 3.754, 18.031], [1.238, 0.095, 16.537], [9.283, 1.838, 22.633], [3.85, 10.026, 18.059], [0.104, 0.388, 23.244], [7.578, 8.353, 18.796], [5.963, 9.391, 18.28], [6.726, 0.153, 21.791], [5.306, 8.922, 13.664], [6.836, 0.139, 17.023], [2.775, 7.386, 23.152], [1.585, 0.256, 21.723], [7.3, 5.463, 15.877], [1.191, 6.864, 21.945], [5.696, 8.807, 21.523], [0.265, 1.861, 21.113], [10.45, 5.146, 21.308], [0.733, 8.832, 22.059], [5.83, 0.413, 19.694], [10.01, 10.49, 16.694], [6.648, 2.54, 15.03], [6.161, 4.289, 10.367], [5.873, 7.913, 16.793], [0.938, 8.582, 14.631], [4.128, 7.63, 12.68], [0.372, 4.075, 16.488], [2.121, 9.533, 13.767], [2.55, 8.034, 17.279], [9.78, 8.449, 14.115], [2.305, 0.762, 13.564], [6.588, 1.828, 16.624], [5.431, 2.262, 12.55], [5.03, 3.362, 11.203], [2.081, 4.346, 19.967], [5.548, 0.293, 14.395], [6.294, 5.924, 14.485], [9.143, 1.131, 14.125], [10.234, 7.267, 19.8], [4.667, 5.926, 15.147], [1.638, 3.242, 12.541], [2.686, 9.7, 16.578], [3.273, 9.685, 21.054]]}, "structure_after_r2SCAN": {"cell_angstrom": [10.5, 10.5, 29.0], "elements": "O O O Si O O Si Si O O O O O O Si O O Si Si O O O Si O O Si Si Si Si O O O Si Si O O O O O O O O O Si O Si O O O O O O Si Si Si O Si O Si O Si O O Si O Si Si O O O O O O O Hf Hf O O O Hf O O O Hf O Hf Hf O O O O Hf O Hf O O Hf O Hf O Hf O O Hf O Hf O O O O O O Hf O O O O Hf Hf Hf O O O O O Hf O Hf O O O Hf Hf Hf O O Hf O Hf O O O O O Al O O O O O O Ge O Ge O Ge O Ge O O Ge Ge O O O Al O", "tags": "01010100010011000111100111110000001010000111001100110011100000001111001121211112211112222111111121111222212212222111221122211112121121122122112111111111111111111111111", "positions_angstrom": [[1.491, 1.993, 8.759], [2.007, 4.229, 10.128], [9.067, 2.102, 5.253], [6.564, 9.006, 10.605], [9.126, 8.83, 7.411], [1.917, 6.068, 12.126], [10.117, 4.784, 8.135], [3.852, 3.66, 6.422], [1.049, 8.034, 7.477], [5.183, 8.674, 9.901], [8.272, 7.332, 5.41], [5.706, 0.946, 7.98], [7.442, 2.269, 9.483], [0.34, 10.11, 9.035], [5.2, 6.271, 7.037], [8.322, 10.027, 5.215], [3.523, 3.583, 7.982], [0.601, 1.048, 9.72], [2.404, 4.55, 11.678], [9.589, 4.405, 9.624], [7.549, 7.739, 10.645], [2.605, 4.09, 5.51], [10.39, 8.672, 8.413], [3.982, 4.637, 11.915], [6.67, 5.265, 12.859], [8.714, 3.061, 10.119], [6.159, 1.676, 13.521], [8.238, 4.834, 12.506], [1.323, 4.971, 5.884], [8.034, 4.657, 5.607], [4.728, 7.453, 6.031], [4.507, 6.543, 8.484], [7.152, 0.854, 8.731], [3.943, 8.838, 6.326], [2.874, 7.53, 10.172], [4.949, 4.838, 6.332], [9.091, 6.057, 11.853], [9.481, 3.463, 7.431], [6.614, 1.457, 5.534], [8.233, 0.871, 7.512], [0.058, 4.29, 5.145], [7.318, 10.15, 9.758], [3.864, 2.435, 10.234], [4.016, 7.921, 9.114], [1.112, 4.947, 7.512], [1.286, 8.006, 5.865], [9.771, 1.821, 10.146], [1.455, 0.958, 11.112], [4.82, 10.1, 5.9], [6.773, 6.34, 7.298], [8.382, 3.498, 11.645], [10.027, 7.744, 9.76], [9.26, 3.594, 5.814], [5.319, 1.043, 6.39], [2.713, 3.02, 9.245], [1.85, 8.802, 12.084], [1.362, 1.745, 12.513], [9.29, 6.03, 7.495], [9.034, 8.709, 5.786], [0.013, 8.662, 5.137], [8.076, 6.075, 6.414], [2.578, 8.879, 5.476], [1.52, 6.485, 5.387], [8.101, 0.973, 5.889], [6.227, 9.481, 12.11], [2.727, 7.448, 11.767], [9.077, 7.486, 11.069], [9.466, 8.567, 12.278], [3.565, 8.89, 7.906], [4.25, 2.17, 5.994], [7.424, 2.862, 17.365], [7.635, 1.208, 13.018], [6.316, 5.518, 22.886], [7.318, 4.069, 19.92], [3.604, 5.755, 22.986], [3.38, 5.539, 19.357], [8.51, 5.916, 17.447], [4.197, 7.238, 18.545], [9.801, 3.861, 18.814], [3.72, 1.852, 23.025], [7.628, 0.403, 23.028], [9.113, 10.019, 14.704], [6.586, 7.669, 14.358], [8.6, 4.056, 15.835], [4.705, 2.237, 17.008], [6.385, 7.445, 22.199], [0.822, 3.711, 21.416], [4.682, 7.468, 23.418], [9.902, 3.635, 23.005], [9.157, 8.914, 17.096], [9.062, 7.204, 14.97], [8.458, 2.382, 19.05], [10.341, 1.654, 13.038], [9.057, 9.133, 19.092], [7.73, 1.456, 20.677], [4.471, 3.715, 19.53], [8.978, 9.226, 22.821], [2.138, 2.226, 18.316], [4.032, 1.892, 18.754], [2.742, 5.254, 17.411], [8.724, 5.629, 19.384], [7.444, 8.203, 23.592], [7.731, 6.328, 21.054], [8.594, 5.255, 22.579], [5.111, 2.102, 21.592], [2.204, 8.826, 19.1], [2.134, 2.262, 21.943], [4.314, 5.542, 21.171], [9.08, 0.671, 18.231], [1.75, 5.168, 22.422], [2.399, 0.144, 23.185], [7.903, 9.159, 21.11], [5.806, 4.024, 21.437], [3.279, 9.272, 14.929], [0.588, 9.891, 19.489], [2.097, 7.093, 20.101], [9.677, 6.915, 23.065], [3.593, 9.082, 22.655], [7.697, 7.434, 16.381], [3.677, 6.976, 16.527], [4.051, 3.802, 23.5], [4.912, 0.163, 23.145], [7.439, 3.442, 22.484], [8.836, 4.375, 13.967], [9.043, 1.797, 15.635], [1.201, 3.865, 17.781], [0.906, 0.226, 16.425], [8.805, 1.947, 22.362], [3.462, 10.141, 17.888], [-0.374, 0.497, 22.972], [7.18, 8.335, 18.523], [5.553, 9.397, 18.084], [6.248, 0.262, 21.519], [5.25, 9.006, 13.691], [6.514, 0.144, 16.861], [2.297, 7.495, 22.881], [1.107, 0.366, 21.452], [6.954, 5.48, 15.722], [0.714, 6.973, 21.674], [5.218, 8.916, 21.252], [-0.24, 1.984, 20.816], [9.977, 5.252, 21.059], [0.256, 8.942, 21.788], [5.442, 0.491, 19.466], [9.674, 10.63, 16.52], [6.527, 2.632, 14.886], [6.24, 4.44, 10.212], [5.379, 8.123, 16.487], [0.848, 8.626, 14.511], [4.048, 7.769, 12.682], [0.012, 4.109, 16.277], [2.036, 9.552, 13.619], [2.102, 8.164, 17.108], [9.695, 8.454, 13.987], [2.212, 0.783, 13.552], [6.288, 1.824, 16.424], [5.4, 2.431, 12.392], [5.085, 3.55, 10.999], [1.675, 4.495, 19.734], [5.4, 0.438, 14.244], [6.01, 5.945, 14.295], [9.034, 1.175, 13.982], [9.84, 7.368, 19.616], [4.379, 6.011, 14.925], [1.77, 3.305, 12.562], [2.334, 9.822, 16.409], [2.82, 9.828, 20.811]]}, "run_times": ["melt and quench of 2 cells with the learned potential PET-MAD, 64 runs (167 atoms): 1,915 to 5,042 s each on 4 vCPUs (AMD EPYC, Intel Xeon).", "r²SCAN relaxation, 128 runs (167 atoms): 102 to 1,306 s each on 16 vCPUs (AMD EPYC, Intel Xeon).", "HSE06 single point, 4 runs (167 atoms): 376 to 426 s each on 16 vCPUs (AMD EPYC)."]}